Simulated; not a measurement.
{"series": "H2* + Cl* → HCl* + H* on NiAl(110)", "what_changes": "the layer that covers the face", "about": "These values are gathered from the members' own records, and the series may have further members that aren't given here. A pair of members is compared in the methods that have both. The methods disagree on it if two put it in opposite orders, each by more than any stated margin, and it's otherwise too close to tell if one is within that margin. Signs are counted likewise. A percentage is null where the mean size is within the margin. Agreement between methods doesn't show that they're right.", "quantities": [{"quantity": "the top above the reactants, in eV", "methods_and_checks": ["Plane-wave PAW DFT. rev-vdW-DF2 made the structures and vibrations, from starts that learned potentials proposed, and r²SCAN+rVV10, optB88-vdW and RPBE are single points on those structures. optB88-vdW is close kin to rev-vdW-DF2, so their agreement shows little. RPBE has no dispersion, so it binds large fragments too weakly, to the slab and to each other. A star marks what is adsorbed. Energies are electronic, with no zero-point energy unless they say so. PET-MAD ran with D3 dispersion. A covered cell keeps its whole layer, and no barrier to getting through that is counted. Against 15 barriers of small molecules on Ru, Rh, Ir and NiAl, derived from measurements (three are those of functionals that match molecular beams, one of them RPBE), the mean absolute error was 0.41 eV (46% of the mean size) in rev-vdW-DF2, 0.50 (55%) in r²SCAN+rVV10, 0.35 (39%) in optB88-vdW and 0.16 (18%) in RPBE. On average rev-vdW-DF2 put the 7 from the gas 0.56 eV (77%) too low, the 5 splittings on the surface 0.29 eV (31%) too low and the 3 recombinations 0.28 eV (22%) too high. In rev-vdW-DF2, 29 differences between them of over 0.2 eV (0.87 on average) were 58% off, and 86% had the right sign. So rev-vdW-DF2 missed our pass mark (0.2 eV and 25%, with differences under 50% off and 85% right in sign). RPBE met it. Trends between faces are barely tested. No measured case had a halogen, a precursor or a large ligand, or was on Mo or a silicide. That check is of clean faces. Among spectators only two values were checked, water's binding among O on Ru and CO's barrier to burning among O on Rh (with 0.44 of a layer, against the measured 0.5), and the mean absolute error was 0.18 eV (20% of the mean size) in rev-vdW-DF2, 0.33 (37%) in r²SCAN+rVV10, 0.18 (21%) in optB88-vdW and 0.27 (30%) in RPBE. These are too few for a pass."], "members": [{"member": "none", "rev-vdW-DF2": 0.84, "r²SCAN+rVV10": 0.85, "optB88-vdW": 0.93, "RPBE": 0.82}, {"member": "Cl*, 8 in the cell, or 8.5 a nm²", "note": "Its own record lists doubts. ", "rev-vdW-DF2": 1.2, "r²SCAN+rVV10": 1.18, "optB88-vdW": 1.3, "RPBE": 1.39}], "agreement": {"margin": 0.05, "all methods but RPBE": {"on_each_member's_sign": {"agree": 2, "disagree": 0}, "on_each_pair's_order": {"agree": 1, "disagree": 0}}, "all methods": {"on_each_member's_sign": {"agree": 2, "disagree": 0}, "on_each_pair's_order": {"agree": 1, "disagree": 0}}, "r²SCAN+rVV10 against rev-vdW-DF2": {"on_each_member's_sign": {"agree": 2, "disagree": 0}, "on_each_pair's_order": {"agree": 1, "disagree": 0}, "mean_difference": -0.005, "mean_absolute_difference_as_percent_of_the_mean_size": 1.5, "mean_absolute_difference_in_changes_between_members_as_percent_of_their_mean_size": 8.3}, "optB88-vdW against rev-vdW-DF2": {"on_each_member's_sign": {"agree": 2, "disagree": 0}, "on_each_pair's_order": {"agree": 1, "disagree": 0}, "mean_difference": 0.095, "mean_absolute_difference_as_percent_of_the_mean_size": 9.3, "mean_absolute_difference_in_changes_between_members_as_percent_of_their_mean_size": 2.8}, "RPBE against rev-vdW-DF2": {"on_each_member's_sign": {"agree": 2, "disagree": 0}, "on_each_pair's_order": {"agree": 1, "disagree": 0}, "mean_difference": 0.085, "mean_absolute_difference_as_percent_of_the_mean_size": 10.3, "mean_absolute_difference_in_changes_between_members_as_percent_of_their_mean_size": 58.3}}}]}